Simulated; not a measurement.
{"formula": "Hg2Mn2SF6", "space_group": "Fd-3m", "property": "magnetocrystalline anisotropy and orbital moments", "method": {"name": "r²SCAN with spin–orbit coupling, by second variation with a local stand-in for r²SCAN's exchange–correlation kernel in the spins' response", "program": "dft", "known_error": "On insulators with first-row d³ or high-spin d⁵ ions in our tests, it missed the measured anisotropy by up to 0.35 meV per magnetic atom."}, "notes": ["These values belong to the calculated collinear order, which may well not be the real one, and another order would have others.", "The finest k-mesh has 1,000 points, with 183 empty bands and a smearing of 0.1 eV.", "The remaining notes are on the crystal's structure and ground state.", "In our tests on five chlorides and bromides, the gap in r²SCAN with a U was up to 1.5 eV too narrow. We have tested no fluoride, whose gap may be several eV too narrow.", "r²SCAN+U can choose the wrong magnetic order, or give one to a crystal that really has none."], "caution": "Some of these results are doubtful; see the notes after them.", "values": {"anisotropy_constant_MJ_per_m3": null}, "structure": {"origin_choice": 2, "cell": {"a": 11.013}, "sites": [["Hg", "16c", 0, 0, 0], ["Mn", "16d", 0.5, 0.5, 0.5], ["S", "8a", 0.125, 0.125, 0.125], ["F", "48f", 0.4233, 0.125, 0.125]], "relaxed_in": "r²SCAN+U (U = 1.7 eV on Mn)", "starting_structure": "a measured one from the Crystallography Open Database"}, "ground_state": {"method": "r²SCAN+U", "program": "dft", "energy_above_hull_meV_per_atom": 0, "magnetic_order": "antiferromagnetic"}, "notes_on_the_results": {"notes": ["None of the figures below is given as a value, since r²SCAN loses the gap that the crystal has in its ground state.", "Spin–orbit coupling is added to the collinear state by second variation. In r²SCAN the spin moments within atomic spheres are Mn ±4.23; F ±0.05 and 0.00 μB. This calculation leaves out the U, so its moments and gap differ from the ground state's.", "The spins come out lying in the plane at right angles to a. Along a they cost 0.042 meV per magnetic atom more, so K = −0.081 MJ/m³, to within about 0.015 from the k-points and their smearing. The order has less symmetry than the crystal, and these directions are for one of its domains.", "Orbital moments within atomic spheres are all under 0.002 μB.", "In the calculated order, spins are opposed in 2/3 of the Mn–Mn pairs at 3.89 Å. The real crystal's pattern can be another."]}, "run_times": {"this_property": ["r²SCAN single point with force-theorem magnetic anisotropy, 3 runs (22 atoms, spin-polarised): from 58 s (4×4×4 k-mesh) to 17 min (5×5×5 k-mesh, 10×10×10 k-mesh for the non-self-consistent bands) on 16 vCPUs (AMD EPYC), summing to 19 min.", "pymatgen, Ewald sums of magnetic dipoles: 1 s on 4 vCPUs (AMD EPYC).", "Together these used 5.2 vCPU-hours."]}}